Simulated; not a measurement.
{"formula": "Pd2Pt5Zn2", "space_group": "C2/m", "property": "optical response and colour of a metal", "method": {"name": "r²SCAN", "program": "dft", "known_error": "In our tests on 21 metals, its reflectance near 633 nm missed the measured one by 4 percentage points in the median, but by 19 to 28 in copper, TiN and AuAl₂, and in an earlier test by 38 in VN."}, "notes": ["The spectrum is that of independent particles, without local fields or spin–orbit coupling. The free electrons' damping isn't calculated, but taken as 0.1 eV. The transitions between bands are smeared by 0.1 eV, and their lifetimes, which would smooth peaks and dips, are left out.", "A reflectance is a flat surface's at normal incidence, and the colour is that of its mirror reflection in daylight. They and ε are means over polarisations. The film is free-standing and has that mean ε, and the sunlight is AM1.5G. The sphere is far smaller than the wavelength, and a value for a range is a mean over photon energy.", "The lowest plasmon is taken as the first energy at which ε₁ rises through zero with an ε₂ under 2, or under 5 if that zero is sharp."], "structure": {"cell": {"a": 8.642, "b": 3.921, "c": 8.198, "beta": 106.76}, "sites": [["Pd", "4i", 0.3312, 0, 0.4396], ["Pt", "2a", 0, 0, 0], ["Pt", "4i", 0, 0, 0.6685], ["Pt", "4i", 0.3301, 0, 0.7896], ["Zn", "4i", 0.3401, 0, 0.118]], "relaxed_in": "r²SCAN", "starting_structure": "a calculated one from the Alexandria database"}, "values": {"unscreened_plasma_energy_of_free_electrons_eV": 3.89, "least_unscreened_plasma_energy_over_polarisations_eV": 3.38, "polarisation_of_plasmon_and_onset": "in the direction in which the crystal conducts best", "lowest_plasmon_eV": null, "interband_onset_eV": null, "reflectance_percent": {"450 nm": 63, "550 nm": 68, "633 nm": 71, "650 nm": 71}, "permittivity_at_633_nm": {"ε1": -16, "ε2": 25}, "interband_ε2": {"0.5 eV": 131, "0.75 eV": 79, "1 eV": 54, "1.25 eV": 43, "1.5 eV": 39, "2 eV": 24, "3 eV": 12, "5 eV": 5.2}, "plasmonic_quality_−ε1/ε2_at_633_nm": 0.64, "colour_CIELAB": {"L*": 86, "a*": 1, "b*": 4, "C*": 4}, "sunlight_absorbed_by_an_opaque_piece_percent": 29, "daylight_through_a_10_nm_film_percent": 19, "width_of_hyperbolic_range_eV": 0.0, "absorption_of_a_small_sphere_in_water_um2_per_um3": {"400 to 700 nm": 14, "700 to 1350 nm": 3.2}, "mean_interband_ε2_from_800_to_2500_nm": 64}, "ground_state": {"method": "r²SCAN", "program": "dft", "energy_above_hull_meV_per_atom": 30, "magnetic_order": "none"}, "notes_on_the_results": {"notes": ["The free electrons' plasma energy is 3.89 eV (4.2 at 31° from c, 4.0 along b and 3.4 at 47° from a). The plasmon is given for light polarised in the direction in which the crystal conducts best. That polarisation's ε₁ first rises through zero at 5.78 eV, but with an ε₂ of 5.2 that is too damped to count as a plasmon. That polarisation has no plasmon up to 24 eV.", "For light polarised in the direction in which the crystal conducts best, the ε₂ of the transitions between bands is already over 1 at 0.3 eV, the lowest energy that is looked at, so no onset is given.", "At 633 nm, depending on the polarisation, the reflectance runs from 68 to 73%, a contrast of 4 points by the unrounded values.", "The absorption of a small sphere of it in water has no strong, clear peak between 0.5 and 5 eV, but rises to 87 μm² per μm³ by 5 eV. The sphere's plasmon needs ε₁ near −3.5 and a small ε₂.", "From 6.03 eV to 6.81 eV, ε₁ is negative for one polarisation and positive for another, and that is the widest of several such stretches. But to count as hyperbolic it has to be larger in size than ε₂ in both, and no such range is 0.05 eV wide. Within that stretch it comes nearest at 6.40 eV, where ε is −0.45 + 5.2i at 36° from c and 0.47 + 5.4i along b."]}, "run_times": {"this_property": ["r²SCAN single point with independent-particle optics (9 atoms, 576 k-points, 144-point k-mesh for the optics, 153 bands, k·p interpolation between the k-points): 45 s on 16 vCPUs (AMD EPYC)."]}}